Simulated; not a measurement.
{"property": "core-level binding energies and their shifts (XPS)", "surface": "Ir(111), with a quarter layer of O in fcc hollows (2×2)", "species": "NH2 (amino radical), adsorbed whole. Its N is bonded to 2 Ir of the surface.", "structure_from": "r²SCAN+rVV10 in our DFT code relaxed it, after a search with a learned potential. It's the lowest structure found in which the adsorbate stays whole, and its reactions, which may lead lower, weren't searched for. In that functional it lies at -2.77 eV from the clean slab and the free adsorbate.", "series": ["Core levels after adsorption of NHx on Ir(111), with a quarter layer of O in fcc hollows (2×2), changing the number of H", "Core levels after adsorption of the radicals CH3, NH2, OH and F on Ir(111), with a quarter layer of O in fcc hollows (2×2), changing the element", "Core levels after adsorption of NH2 on metals with adsorbed O, changing the metal, with its usual cover of O"], "slab": "The slab was cut from the bulk crystal, with 4 atomic layers. The lowest 2 are held at the bulk's places. Here its cell has 64 Ir, 4 O, N and 2 H in all, on 1.02 nm², which makes 0.98 of the added species per nm².", "definition": "A binding energy is the energy that takes one electron out of that atom's core shell, with the other electrons relaxed and the nuclei held, as in the main line of an X-ray photoelectron spectrum (XPS). It counts from the Fermi level. For a shift from a gas, the clean face's work function is added. A shift is this line less the other, so that a positive one is a higher binding energy. Its initial-state part is the change in the depth of the shell's Kohn–Sham level without a hole, and its final-state part is the rest, which is negative where the hole is better screened. Satellites, multiplets and vibrations are left out.", "method": "Plane-wave PAW DFT in VASP 6.6.1, in r²SCAN, RPBE and PBEsol, all on that one structure, with a cutoff of 450 eV, real-space projectors, Gaussian smearing of 0.15 eV, a shifted 3×3 mesh, and the Coulomb kernel cut off across the vacuum. The PAW files are Ir, O, N_GW and H. Each energy is the difference of two self-consistent total energies, with and without the hole (ΔSCF). The hole is spherical and has no spin, and the rest of the core is frozen. The runs have no spin. The electron goes to the Fermi level. Our own classical correction, for a charge and its mirror image with the calculated dipole, takes out the repulsion of the hole's periodic images. Charges are Bader's, from critic2, and count the hole's own. They're only a rough guide to a shift, since a hole makes its atom's basin swell, and the border between two atoms of one element moves easily. So a species' gain of Bader electrons overstates what the hole draws from the slab, most of all where its atom is bonded to the surface. A bond here is a distance within about 0.4 Å of the sum of two covalent radii.", "scale": "The calculation gives only differences, so each functional is made to match one measured line of each element, which no shift depends on: N 1s at 405.52 eV in NH3 gas (as given by Jana and Herbert, 2023); Ir 4f7/2 at 60.8 eV from the Fermi level in iridium (as given by the X-Ray Data Booklet).", "known_errors": "Our lab check was on faces of metals, clean and with atoms or small molecules. r²SCAN missed 19 measured shifts of the substrate's own top atoms by 0.07 eV on average, or 20% of their mean size (RPBE by 0.06 eV and PBEsol by 0.06 eV), and by 0.1 at most, and had the right sign in 15 of the 15 of 0.2 eV or more. It missed 34 binding energies by 0.20 eV on average, or 0.05% (RPBE by 0.26 eV and PBEsol by 0.27 eV), and by 0.7 at most. In a change of those from one species or surface to another it missed by 0.29 eV, or 23% of the changes' mean size. That met our own marks. On the molecules by which we chose the PAW files, r²SCAN's shifts differed on average from those of all-electron PySCF, whose whole core relaxes, by 0.04 eV for N (1%; 8 molecules; 0.02 eV in the final-state part alone). No all-electron calculation has tested the frozen core of Ir. In tests on Al, Cu or Ru, a line moved by 0.02 eV on average and 0.07 at most with the holes twice as far apart, at the same coverage (6 holes, in PBEsol); by 0.01 eV on average and 0.02 at most with a finer k-mesh (6 holes, in PBEsol); by 0.04 eV on average and 0.14 at most with a cutoff of 600 eV and exact projectors (6 holes, in r²SCAN). At the top of a tall species the holes' distance moved one by 0.11 eV. No thicker slab of a metal was tested. No shift of a surface species from a free molecule was checked against measurements, and such a one also has the error of the face's vacuum level. The lines are for this coverage, and include the field of the species in the other cells. In three PBEsol tests outside metals, a quarter of the coverage moved a line by 0.14 to 0.37 eV, or 14 to 27% of the species' change to the vacuum level. A line also depends on its structure: bonds 0.02 Å shorter moved one molecule's Hf 4f by 0.22 eV.", "substrate": {"about": "Its own lines are of a hole in a supercell of 64 atoms of the bulk crystal, at the slab's calculated lattice. The scales' crystals have lattices of their own, so even a pure metal's line can differ a little from the one that sets its scale.", "binding_energy_eV": {"Ir 4f7/2": {"r²SCAN": 60.81, "RPBE": 60.81, "PBEsol": 60.81}}, "clean_face's_work_function_eV": {"r²SCAN": 5.71, "RPBE": 5.47, "PBEsol": 5.73}, "work_function_with_the_species_in_r²SCAN_eV": 5.17}, "lines": [{"line": "N 1s", "atom": "N1", "which_is": "N in NH2, bonded to 2 H, and to 2 Ir of the surface", "atoms_like_it_with_itself": 1, "bond_lengths_ang": {"H": [1.02, 1.02], "surface Ir": [2.05, 2.11]}, "height_over_the_clean_face's_outermost_heavy_atom_ang": 0.5, "binding_energy_eV": {"r²SCAN": 398.39, "RPBE": 398.5, "PBEsol": 398.58}, "shifts": [{"from": "free NH3's N bonded to 3 H", "eV": {"r²SCAN": -1.42, "RPBE": -1.55, "PBEsol": -1.21}, "initial-state_part_in_r²SCAN_eV": 3.4, "final-state_part_in_r²SCAN_eV": -4.82}], "in_r²SCAN": {"bader_charge_without_and_with_the_hole_e": [-1.08, -1.17], "species'_gain_of_bader_electrons_with_the_hole": 0.69, "correction_for_the_hole's_images_already_included_eV": -0.01}}, {"line": "Ir 4f7/2", "atom": "Ir2", "which_is": "surface Ir bonded to O and 9 Ir, and to N of the species", "atoms_like_it_with_itself": 1, "bond_lengths_ang": {"O": [2.05], "Ir": "2.63 to 2.93", "species N": [2.11]}, "height_over_the_clean_face's_outermost_heavy_atom_ang": -1.0, "binding_energy_eV": {"r²SCAN": 60.96, "RPBE": 60.95, "PBEsol": 60.95}, "shifts": [{"from": "the substrate's own line", "eV": {"r²SCAN": 0.15, "RPBE": 0.14, "PBEsol": 0.14}, "initial-state_part_in_r²SCAN_eV": 0.07, "final-state_part_in_r²SCAN_eV": 0.08}], "in_r²SCAN": {"bader_charge_without_and_with_the_hole_e": [0.38, 0.21], "correction_for_the_hole's_images_already_included_eV": 0.0}}, {"line": "Ir 4f7/2", "atom": "Ir3", "which_is": "surface Ir bonded to 9 Ir, and to N of the species", "atoms_like_it_with_itself": 1, "bond_lengths_ang": {"Ir": "2.68 to 2.82", "species N": [2.05]}, "height_over_the_clean_face's_outermost_heavy_atom_ang": -1.2, "binding_energy_eV": {"r²SCAN": 60.54, "RPBE": 60.54, "PBEsol": 60.55}, "shifts": [{"from": "the substrate's own line", "eV": {"r²SCAN": -0.27, "RPBE": -0.27, "PBEsol": -0.26}, "initial-state_part_in_r²SCAN_eV": -0.36, "final-state_part_in_r²SCAN_eV": 0.09}], "in_r²SCAN": {"bader_charge_without_and_with_the_hole_e": [0.14, -0.02], "correction_for_the_hole's_images_already_included_eV": 0.0}}], "agreement_of_the_functionals": {"shifts_whose_sign_they_agree_on": 3, "shifts_whose_sign_they_disagree_on": 0, "their_mean_span": "0.12 eV, or 20% of the shifts' mean size"}, "clean_face's_top_atoms'_binding_energies_in_r²SCAN_eV": ["Ir bonded to O and 9 Ir, 1.2 Å deep: 60.71", "Ir bonded to 9 Ir, 1.3 Å deep: 60.08", "Ir bonded to 12 Ir, 3.4 Å deep: 60.88"], "structure": {"about": "In Å, with z along the outward normal. The atoms with lines are numbered, and the rest of the species and the slab's nearest atoms follow.", "cell_ang": [[10.844, 0.0, 0.0], [-5.422, 9.391, 0.0], [0.0, 0.0, 19.0]], "atoms": ["N1 0.00 0.00 0.00", "Ir2 -0.62 -1.38 -1.47", "Ir3 0.81 0.88 -1.67", "H 0.64 -0.49 0.62", "H -0.69 0.52 0.54", "O 0.90 -2.33 -0.46", "O -1.90 2.47 -0.42", "Ir -3.24 -1.42 -1.65", "Ir -2.00 0.89 -1.73", "Ir 2.16 1.67 -3.87", "Ir 0.83 -0.67 -3.89", "Ir 3.52 0.82 -1.65", "Ir -1.88 -3.77 -1.71", "Ir 2.11 3.28 -1.65", "Ir -0.53 1.68 -3.91", "Ir -0.49 3.29 -1.65", "Ir 2.28 -1.45 -1.67", "Ir -1.88 -0.67 -3.85", "Ir -0.53 -2.99 -3.87", "Ir 0.83 -3.91 -1.66", "O 3.53 2.46 -0.45"]}, "run_times": ["the ground state of a slab in VASP, in PBEsol and then RPBE and then r²SCAN (71 atoms): 1,439 s on 16 vCPUs (AMD EPYC).", "a core hole of a slab in VASP, in PBEsol and then RPBE and then r²SCAN, 3 runs (71 atoms): 1,180 to 1,960 s each on 16 vCPUs (AMD EPYC, Intel Xeon)."]}